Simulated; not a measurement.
{"formula": "La6CoPtAu2", "space_group": "P2_1/c", "property": "orbital make-up of the electronic states", "method": {"name": "r²SCAN, with Löwdin's projections of the states", "program": "our DFT code", "known_error": "In our tests on 61 crystals, our DFT code and VASP agreed within 0.05 eV on a centre and 1 point on a share nine times in ten, but another choice of orbitals often changes a share by 10 to 60% of itself, and typically moves a centre by 0.1 eV, or by 0.3 for an early metal's d and 0.7 for a metal's p."}, "notes": ["Our DFT code projects the states on free atoms' orbitals, made orthogonal by Löwdin's method, and our own script averages over energy, so counts and shares are approximate.", "A shell's centre is the mean energy of the middle 80% of its filled states, over all its element's atoms, and its marks are the means around their 10% and 90% points. Its count includes its share of the bonds, so a formally empty shell has one too.", "Energies are from the Fermi level, and states are counted down to −12 eV, or −17 for La 5d. A shell may have gaps between its marks, so its centre is a mean and needn't be a level. Weight in a distant band can pull a mark far out, and the centre too.", "Densities of states are of both spins, and are converged to about 5%, except beside narrow peaks and in dips. Those at the Fermi level are averaged over about 0.1 eV, so beside a steep edge they take in its tail.", "The rest of the states lies in shells that aren't named, such as most elements' outer s, or in no orbital, as between the atoms. Most metals' empty p shells aren't projected on, so their neighbours' counts and shares take in part of that weight.", "The d shell of La is wide enough to take in part of the neighbours' states, so its weight in the filled states and at the Fermi level can be too high.", "The f shell of La is empty in the free atom, so its count is mixed in from other states, and its weight in the filled states and at the Fermi level depends much on the projection.", "These states are calculated without spin–orbit coupling, which would split Au 5d and Pt 5d.", "The remaining notes are on the crystal's structure and ground state.", "r²SCAN puts the magnetic metals Cr, Fe and Co too low in energy beside many of their compounds, so one that has been made can seem unstable, most of all where that element is among its competing phases."], "values": {"filled_shells": {"La 5d": {"electrons_per_atom": 2.2, "centre_eV": -1.85, "lower_mark_eV": -4.6, "upper_mark_eV": -0.2}, "La 4f": {"electrons_per_atom": 0.2, "centre_eV": -1.86, "lower_mark_eV": -4.6, "upper_mark_eV": -0.2}, "Co 3d": {"electrons_per_atom": 7.9, "centre_eV": -1.85, "lower_mark_eV": -2.2, "upper_mark_eV": -1.3}, "Pt 5d": {"electrons_per_atom": 8.9, "centre_eV": -3.91, "lower_mark_eV": -4.1, "upper_mark_eV": -3.6}, "Au 5d": {"electrons_per_atom": 9.5, "centre_eV": -5.03, "lower_mark_eV": -5.2, "upper_mark_eV": -4.8}}, "states_at_the_fermi_level_per_eV_per_atom": 1.05, "mean_states_per_eV_per_atom_in_ranges_from_the_fermi_level": {"−1.5 to 0 eV": 0.72, "−0.3 to 0 eV": 0.91, "0 to 0.3 eV": 1.05, "0 to 1.5 eV": 1.39}, "shares_at_the_fermi_level_percent": {"La 5d": 69, "La 4f": 7, "Co 3d": 4, "Pt 5d": 1, "Au 5d": 1, "the rest": 18}, "states_at_the_fermi_level_per_eV_per_atom_of_its_element": {"La 5d": 1.2, "La 4f": 0.12, "Co 3d": 0.42, "Pt 5d": 0.13, "Au 5d": 0.046}}, "structure": {"cell": {"a": 7.119, "b": 7.718, "c": 13.276, "beta": 123.68}, "sites": [["La", "4e", 0.1093, 0.0392, 0.2497], ["La", "4e", 0.2391, 0.6988, 0.0704], ["La", "4e", 0.3705, 0.1731, 0.0684], ["Co", "2a", 0, 0, 0], ["Pt", "2d", 0.5, 0, 0.5], ["Au", "4e", 0.2946, 0.1014, 0.7445]], "relaxed_in": "r²SCAN", "starting_structure": "a calculated one from the Alexandria database"}, "ground_state": {"method": "r²SCAN", "program": "our DFT code", "energy_above_hull_meV_per_atom": 62, "magnetic_order": "none"}, "notes_on_the_results": {"notes": ["Within 1.5 eV of the Fermi level the density of states, per eV and atom and averaged over about 0.1 eV, is highest (1.70) at +0.95 eV. Within 1.5 eV of the Fermi level it is lowest (0.58) at −0.95 eV."]}, "run_times": {"this_property": ["Our DFT code, r²SCAN single point with density of states (20 atoms, 100 k-points, 486-point k-mesh for the density of states): 3.8 min on 16 vCPUs (Intel Xeon)."]}}